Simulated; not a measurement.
{"formula": "SrBi2Nb2O9", "space_group": "Cmc2_1", "property": "an insulator's optical gap, which is its quasiparticle gap less the exciton's binding", "method": {"name": "G₀W₀ with the Bethe–Salpeter equation, starting from the crystal as relaxed in r²SCAN", "program": "dft", "as_run": ["Optical gap by G₀W₀ and the Bethe–Salpeter equation, in the DFT code, from r²SCAN's states on its structure from r²SCAN. Spin–orbit coupling, phonons and the ions' screening are left out."], "by_quantity": ["optical gap: G₀W₀ and the Bethe–Salpeter equation, for the lowest exciton, which may be dark or indirect"], "in_general": "The lowest singlet exciton's binding energy is taken off G₀W₀'s gap from r²SCAN, which copper can make 1 eV too low. Spin–orbit coupling, phonons and the ions' screening are left out. The result missed 45 measured optical gaps above 3 eV by 0.4 eV on average, against HSE06's 0.8. It was 0.3 eV too high in d⁰ and f⁰ oxides under 5 eV, probably partly because our basis is incomplete, and averaged 0.3 too low above 5 eV. The DFT code calculates the quasiparticle levels and solves the equation. Our own scripts extrapolate both in k-points and basis, subtract the binding from the gap, and use the Wannier–Mott formula for an exciton that is too wide.", "caveats": ["No parameter was fitted to measurement, but r²SCAN is G₀W₀'s usual start here because it came nearest to measured gaps in tests, which may have included this crystal."]}, "notes": ["Optical gap by G₀W₀ and the Bethe–Salpeter equation, in the DFT code, from r²SCAN's states on its structure from r²SCAN. Spin–orbit coupling, phonons and the ions' screening are left out."], "values": {"optical_gap_by_G₀W₀_and_the_Bethe–Salpeter_equation_in_eV": 3.67, "energy_of_the_lowest_direct_exciton_by_G₀W₀_and_the_Bethe–Salpeter_equation_in_eV": 3.68, "excess_of_the_least_direct_gap_over_the_band_gap_by_G₀W₀_before_the_exciton_in_eV": 0, "binding_energy_of_the_exciton_that_the_optical_gap_counts_in_eV": 0.3, "band_gap_by_G₀W₀_before_the_exciton_in_eV": 3.97, "is_found_to_have_a_dark_or_weak_lowest_exciton_with_no_bright_line_within_0.4_eV_(counted_as_no_if_its_brightness_isn't_calculated)": false}, "structure": {"cell": {"a": 24.981, "b": 5.573, "c": 5.591}, "sites": [["Sr", "4a", 0, 0.25, 0], ["Bi", "8b", 0.1998, 0.2188, 0.078], ["Nb", "8b", 0.0835, 0.2504, 0.4966], ["O", "4a", 0, 0.297, 0.4636], ["O", "8b", 0.0675, 0.0188, 0.7378], ["O", "8b", 0.0847, 0.4754, 0.1987], ["O", "8b", 0.1567, 0.1833, 0.4613], ["O", "8b", 0.2501, 0.479, 0.2829]], "relaxed_in": "r²SCAN", "starting_structure": "a calculated one from the Materials Project"}, "notes_on_the_results": {"notes": ["Band gap by G₀W₀: 3.97 eV, direct, at the zone-boundary point k = (1, 0, 0). Other k-points, in another valley or along a flat band, lie so near an edge in energy that whether the gap is direct is too close to tell. Taken at face value, the valence band is 0.04 eV lower at the zone-boundary point k = (0.5, 0.5, 0.5) than at the zone-boundary point k = (1, 0, 0), and the conduction band is about as high at Γ as at the zone-boundary point k = (1, 0, 0). Here k is in the reciprocal axes of the conventional cell.", "On r²SCAN's bands, all moved by one shift, the equation binds the lowest singlet exciton by 0.31 eV below the least direct gap, with an electronic permittivity of 5.01 in the random-phase approximation, after numerical corrections to the 0.33 and 0.31 eV that meshes of 50 and 84 k-points give. On G₀W₀'s own levels, by a run on a coarse mesh, that becomes 0.30 eV.", "The lowest singlet is dark, with an oscillator strength under 0.0001 per nm³. It sets the optical gap all the same, since it can still absorb a little, by itself or with a phonon. No bright line lies below the direct gap.", "Optical gap: 3.67 eV, with a numerical error of about 0.07 eV.", "Spin–orbit coupling changes r²SCAN's gap by under 0.02 eV, which isn't included."], "on_the_method": {"uncertainty_of_the_calculation": {"optical gap": "0.07 eV"}}}, "run_times": {"this_calculation": ["G₀W₀@r²SCAN quasiparticle energies with their ground state, 3 runs (28 atoms): from 30 s (9 k-points, 1,004 bands, 100 eV screening cutoff) to 2.2 min (20 k-points, 1,004 bands, 100 eV screening cutoff) on 16 vCPUs (AMD EPYC), summing to 3.5 min.", "G₀W₀@r²SCAN quasiparticle energies with their ground state, 2 runs (28 atoms, 4 k-points): 27 s (1,004 bands, 100 eV screening cutoff) and 54 s (1,087 bands, 105 eV screening cutoff) on 4 vCPUs (AMD EPYC).", "G₀W₀@r²SCAN quasiparticle energies with their ground state (28 atoms, 4 k-points, 3,840 bands, 260 eV screening cutoff): 3.0 min on 60 vCPUs (AMD EPYC).", "r²SCAN single point with band energies, 2 runs (28 atoms, 36 k-points): 16 s (bands at 1 k-point) and 17 s (bands at 3 k-points) on 4 vCPUs (AMD EPYC).", "r²SCAN single point with band energies, 3 runs (28 atoms, 100 k-points): from 15 s (bands at 12 k-points) to 55 s (bands at 53 k-points) on 16 vCPUs, summing to 98 s.", "r²SCAN DFPT permittivity and Born charges with their ground state (28 atoms, 60 k-points): 5.8 min on 16 vCPUs (AMD EPYC).", "BSE@r²SCAN singlet and triplet excitons with their ground state and RPA screening, 4 runs (28 atoms, 23 valence and 8 conduction bands, 312 empty bands in the screening, 50 eV screening cutoff): from 3.7 min (36 k-points) to 9.3 min (50 k-points) on 16 vCPUs, summing to 26 min.", "BSE@r²SCAN singlet and triplet excitons with their ground state and RPA screening (28 atoms, 36 k-points, 42 valence and 21 conduction bands, 1,020 empty bands in the screening, 110 eV screening cutoff): 47 min on 32 vCPUs (Intel Xeon).", "BSE@G₀W₀@r²SCAN singlet exciton with its quasiparticle energies and ground state (28 atoms, 50 k-points, 23 valence and 8 conduction bands, 884 empty bands in the screening, 100 eV screening cutoff): 2.3 h on 16 vCPUs (Intel Xeon).", "r²SCAN+SOC single point with band energies (28 atoms, 36 k-points, with a search for the band edges over many further k-points): 57 s on 16 vCPUs (Intel Xeon).", "Together these used 75 vCPU-hours."]}}